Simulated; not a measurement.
{"formula": "RuGe", "space_group": "P2_13", "property": "relaxed structure and ground state", "method": {"name": "r²SCAN", "program": "VASP 6.6.1", "in_general": "The crystal is relaxed with density functional theory in VASP, a plane-wave PAW code, using r²SCAN, a meta-GGA functional, with spin. DFT starts from a learned potential's guess (PET-MAD or PET-OMat) where that lies near the starting structure, and from the starting structure too where the guess goes far. A few collinear magnetic orders are tried wherever a moment survives, and the relaxation keeps the starting symmetry unless such an order lowers it. All this is at 0 K, for perfectly ordered crystals, without zero-point energy, spin–orbit coupling, a Hubbard U or long-range dispersion forces. VASP gives the energies, forces and stresses, and our own optimiser moves the atoms and the cell, with the stress corrected for the finite cutoff."}, "structure": {"cell": {"a": 4.855}, "sites": [["Ru", "4a", 0.3727, 0.3727, 0.3727], ["Ge", "4a", 0.6639, 0.6639, 0.6639]], "relaxed_in": "r²SCAN", "starting_structure": "a calculated one from the Materials Project", "before_relaxation": {"space_group": "P2_13", "cell": {"a": 4.857}, "sites": [["Ru", "4a", 0.3725, 0.3725, 0.3725], ["Ge", "4a", 0.664, 0.664, 0.664]]}}, "values": {"volume_Å3_per_atom": 14.31, "density_g_per_cm3": 10.08, "formation_energy_eV_per_atom": -0.265, "cohesive_energy_eV_per_atom": 5.34, "band_gap_eV": 0.18, "least_direct_gap_eV": 0.29, "magnetic_order": "none"}, "notes_on_the_results": {"notes": ["Relaxed RuGe: space group P2_13, 8 atoms in the primitive cell, 14.31 Å³ per atom, 10.08 g/cm³", "Neighbours: Ru has 7 Ge (1 at 2.45, 3 at 2.47 and 3 at 2.80 Å) and 6 Ru at 2.97 Å. Ge has 7 Ru (1 at 2.45, 3 at 2.47 and 3 at 2.80 Å). The shortest Ge–Ge distance is 3.02 Å.", "Formation energy: −0.265 eV per atom, from hcp Ru (space group P6_3/mmc) and Ge (space group Fd-3m).", "Cohesive energy: 5.34 eV per atom, from free atoms. The elements' own are Ru 6.29, Ge 3.87. These all leave out spin–orbit coupling, which usually lowers a free atom's energy more than a bound one's, and so would probably lower the crystal's cohesive energy by up to about 0.16 eV per atom.", "Magnetism: no moments survive from a start with parallel spins.", "Band gap (r²SCAN): 0.18 eV, indirect, from a point near k = (0.21, 0, 0) to a point near k = (0.25, 0.25, 0). The least direct gap is 0.29 eV, at a point near k = (0.34, 0, 0.1). Here k is in the reciprocal axes of the conventional cell."]}, "run_times": {"this_calculation": ["VASP, r²SCAN single point, 3 runs (8 atoms): from 65 s (54 k-points, spin-polarised, light settings) to 92 s (256 k-points) on 4 vCPUs (AMD EPYC), summing to 4.1 min.", "The learned potential PET-OMat, finite-difference Hessian to precondition DFT's relaxation (8 atoms): 9 s on 4 vCPUs (AMD EPYC).", "VASP, r²SCAN relaxation (8 atoms, 5×5×5 k-mesh, 2 steps): 78 s on 4 vCPUs (Intel Xeon).", "VASP, r²SCAN single point with band energies (8 atoms, 250 k-points, bands at 133 k-points): 5.8 min on 4 vCPUs (AMD EPYC).", "Together these used 46 vCPU-minutes."]}}